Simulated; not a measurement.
{"formula": "BaTaO2N", "space_group": "P4/mmm", "property": "infrared spectrum", "method": {"name": "r²SCAN, from the harmonic vibrations at Γ and the Born charges", "program": "dft", "known_error": "In our tests of r²SCAN on 200 measured infrared and Raman lines of 41 crystals, half of the frequencies were within 1.6% and nine in ten within 7%, soft ones worst, but no intensity was compared with a measurement."}, "notes": ["By symmetry, the optical modes are 3A2u + 4Eu, seen in infrared spectra alone; and B2u, seen in neither.", "Only a few kinds of bond are examined in naming a mode's motion, so it may also stretch others.", "The lines are at their harmonic, transverse frequencies, and a negative one is imaginary. Stability away from Γ wasn't calculated. Intensities are areas, averaged over directions and for a mole of the formula as it's written. A relative one has the largest as 100, and is null where symmetry forbids the line. Brackets give the direction of the field that is absorbed. Only the main shares of the kinetic energy are given.", "The values leave out spin–orbit coupling."], "caution": "Some of these results are doubtful; see the notes after them.", "values": {"infrared_active_lines": 7, "strongest_line_cm-1": null, "as_calculated_for_the_unstable_structure": {"strongest_line_cm-1": null, "its_intensity_km_per_mol": null, "total_intensity_km_per_mol": 15618, "highest_polar_longitudinal_frequency_cm-1": 739, "lines": [{"frequency_cm-1": -312, "symmetry": "A2u (∥ c)", "relative_intensity": 100, "raman_active": false, "kinetic_energy": "N 46%, O 31%, Ta 23%", "motion": "stretches Ta–N"}, {"frequency_cm-1": -152, "symmetry": "Eu (⊥ c)", "relative_intensity": 68, "raman_active": false, "kinetic_energy": "N 47%, O 33%, Ta 20%", "motion": "stretches Ta–O"}, {"frequency_cm-1": 135, "symmetry": "Eu (⊥ c)", "relative_intensity": 4, "raman_active": false, "kinetic_energy": "Ba 62%, Ta 27%"}, {"frequency_cm-1": 144, "symmetry": "A2u (∥ c)", "relative_intensity": 3, "raman_active": false, "kinetic_energy": "Ba 62%, Ta 26%"}, {"frequency_cm-1": 236, "symmetry": "Eu (⊥ c)", "relative_intensity": 1, "raman_active": false, "kinetic_energy": "O 72%, N 24%"}, {"frequency_cm-1": 301, "symmetry": "B2u", "relative_intensity": null, "raman_active": false, "kinetic_energy": "O 100%"}, {"frequency_cm-1": 504, "symmetry": "A2u (∥ c)", "relative_intensity": 13, "raman_active": false, "kinetic_energy": "O 52%, N 46%", "motion": "stretches Ta–N"}, {"frequency_cm-1": 523, "symmetry": "Eu (⊥ c)", "relative_intensity": 10, "raman_active": false, "kinetic_energy": "O 77%, N 23%", "motion": "stretches Ta–O"}]}}, "structure": {"cell": {"a": 4.101, "c": 4.104}, "sites": [["Ba", "1a", 0, 0, 0], ["Ta", "1d", 0.5, 0.5, 0.5], ["O", "2e", 0, 0.5, 0.5], ["N", "1c", 0.5, 0.5, 0]], "relaxed_in": "r²SCAN", "starting_structure": "a calculated one from the Materials Project"}, "ground_state": {"method": "r²SCAN", "program": "dft", "energy_above_hull_meV_per_atom": 76, "magnetic_order": "none"}, "notes_on_the_results": {"notes": ["The mode at 312i cm⁻¹ would give the strongest line if its frequency were real. No line or strength counts as a value, since the structure is unstable.", "The Born charges, as means over directions and each element's atoms, are 2.72 for Ba, 9.61 for Ta, −3.48 for O and −5.36 for N. A line's dipole needn't follow from the mean Born charges, since their principal values run from 7.72 to 13.37 for Ta, from −5.79 to −1.88 for O and from −10.15 to −2.97 for N.", "An imaginary frequency means that in r²SCAN the crystal would distort along that vibration. Moving the atoms along the vibration at 312i cm⁻¹ would lower the space group to P4mm.", "The remaining notes are on the crystal's structure and ground state.", "The crystal lies 76 meV per atom above another structure of this formula, one from our own calculations in space group P3_121.", "At its size, the gap in r²SCAN is typically 20 to 40% too narrow, by our tests, and can be under half the real one."]}, "run_times": {"this_property": ["r²SCAN DFPT Γ-point phonons, permittivity and Born charges with their ground state (5 atoms, 588 k-points, 3,211-point k-mesh for the density and further k-points of its own for the field's response): 19 s on 16 vCPUs (AMD EPYC)."]}}